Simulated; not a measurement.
{"material": "amorphous Sc₀.₇La₀.₃O₁.₅ on monolayer WS₂", "family": "amorphous insulators on monolayer channels", "design": {"channel": "WS2", "host": "Sc", "guest": "La", "share": 0.3, "nitrogen": 0}, "what": "one periodic stack of amorphous Sc₀.₇La₀.₃O₁.₅ and monolayer WS₂, with two interfaces", "formula": "La13Sc31W12H8O70S24", "method": "A stack is periodic, with one perfect trigonal prismatic sheet of 12 formula units between the two faces of a film of the insulator. The film was melted and quenched alone by the learned potential PET-MAD, with every mass set to 25 u, and four hydrogens on each face, which extra anions balance (two H₂O in an oxide). Restraints kept it within 21 Å, the anions apart, and each hydrogen on an anion near its face. That potential, with D3's dispersion, laid the sheet on the film and set the stack's height. Then r²SCAN+rVV10 relaxed its atoms for up to about eight steps at Γ, and r²SCAN at one other k-point lined up the sheet and the film's middle by the potentials at their atoms. The insulator's edges are medians over 6 cells of the glass alone, which PET-MAD quenched and r²SCAN relaxed. They are from PBE0 with 1/ε∞ of exact exchange, in one snapshot of PET-MAD's zero-point and 300 K vibrations. The sheet is cut from the 2H crystal, as r²SCAN+rVV10 relaxes that. Its edges are the free sheet's in HSE06, each moved as spin–orbit coupling moves r²SCAN's. The code is our DFT code, but for the crystal, the spin–orbit shifts and the glass's ε∞, which are VASP's.", "check_against_measurements": {"summary": "This method failed its check, against 20 barriers for holes by photoemission on MoS₂ and WS₂ of one or more layers. A change of insulator was 1.31 eV off (root mean square), where 0.5 was allowed and predicting no change gives 1.28. The values were 1.0 eV off, and the worst, one each of TiO₂ and ZnO, 2.5 eV. Three changes of channel on silica were 0.95 eV off, against 0.57. Six conduction edges by internal photoemission were from 0.4 eV too low to 1.4 eV too high. These figures are from before hydrogen was tethered to the anions in the melt. The channel's gap, which the barrier for electrons subtracts, is unchecked, as are the density, the permittivity and the bonds.", "properties": {}}, "caveats": ["The barriers rest on the dipoles of the film's faces, which the potential and the assumed amount of hydrogen set, and the standard errors leave that out. The potential feels no long-range field, and nothing keeps a film unpolarised. So a stack's barriers are for the film's middle, between faces whose own can differ by 2 eV. An insulator that is grown on a sheet may meet it quite differently, and its screening of the sheet's gap isn't included.", "A stack has a gap if r²SCAN gives it over 0.3 eV at its one k-point. The others are averaged in, and the mean is unsound if they are the majority.", "By our own rule, a cell is partly crystallised if its cations' strongest Bragg peak is over half a perfect crystal's. Glassy ones have 0.15 to 0.4 of it, and some lie between.", "The hybrid's gaps of these glasses can miss those of real films by about 2 eV either way. Silica's is 9.9 eV against a measured 8.9 (Afanas'ev and Stesmans, 2000).", "The quick quench leaves defects in some films, such as molecules of water, or silicon with under four anions."], "this_stack": {"electron_barrier_ev": 3.05, "hole_barrier_ev": 0.599, "r2scan_gap_at_one_k_point_ev": 1.939}, "mean_of_all_stacks": {"electron_barrier_ev": 3.158, "hole_barrier_ev": 0.491, "percent_with_a_gap": 100.0}, "partly_crystallised": false, "strongest_bragg_peak_of_the_cations": 0.344, "closest_pair_across_without_hydrogen": {"atoms": "S–O", "angstrom": 2.86}, "hydrogens_on_no_anion": 0, "oxygens_with_two_or_more_hydrogens": 0, "quench_ps": 15.0, "structure_from_learned_potential": {"lattice_angstrom": [[10.97, 0.0, 0.0], [-5.485, 9.5, 0.0], [0.0, 0.0, 23.444]], "sites_fractional": [["W", 0.1763, 0.6914, 0.0605], ["S", 0.8462, 0.3603, 0.9917], ["S", 0.8472, 0.3622, 0.1242], ["W", 0.3468, 0.0292, 0.06], ["S", 0.0133, 0.6952, 0.9926], ["S", 0.0107, 0.6928, 0.1265], ["W", 0.1788, 0.1934, 0.0573], ["S", 0.8466, 0.8619, 0.9937], ["S", 0.8452, 0.8597, 0.1268], ["W", 0.3454, 0.5282, 0.058], ["S", 0.0111, 0.1923, 0.9918], ["S", 0.016, 0.1963, 0.1256], ["W", 0.514, 0.8607, 0.061], ["S", 0.1789, 0.5287, 0.9918], ["S", 0.1799, 0.5262, 0.1257], ["W", 0.5157, 0.3607, 0.0564], ["S", 0.1791, 0.025, 0.9924], ["S", 0.1791, 0.0292, 0.1255], ["W", 0.6795, 0.6935, 0.0594], ["S", 0.3459, 0.3609, 0.9905], ["S", 0.3495, 0.3615, 0.1209], ["W", 0.8467, 0.0277, 0.06], ["S", 0.5138, 0.6961, 0.9929], ["S", 0.511, 0.6912, 0.1263], ["W", 0.6797, 0.1939, 0.0584], ["S", 0.3445, 0.859, 0.9974], ["S", 0.3453, 0.8607, 0.1269], ["W", 0.8456, 0.5278, 0.0583], ["S", 0.5125, 0.1903, 0.9908], ["S", 0.5147, 0.1972, 0.1251], ["W", 0.012, 0.86, 0.0598], ["S", 0.6815, 0.5303, 0.991], ["S", 0.6781, 0.5255, 0.1251], ["W", 0.0137, 0.3608, 0.0584], ["S", 0.6786, 0.0249, 0.9932], ["S", 0.6805, 0.0294, 0.1264], ["La", 0.1017, 0.8333, 0.5036], ["La", 0.2848, 0.2367, 0.239], ["O", 0.5236, 0.9423, 0.3411], ["Sc", 0.4641, 0.3566, 0.3605], ["O", 0.2428, 0.0743, 0.4792], ["O", 0.2601, 0.6657, 0.3825], ["O", 0.2214, 0.8969, 0.6025], ["O", 0.4486, 0.3471, 0.4496], ["O", 0.7834, 0.2042, 0.6286], ["O", 0.573, 0.7815, 0.4203], ["O", 0.4794, 0.8658, 0.7814], ["La", 0.6205, 0.8046, 0.8556], ["O", 0.4054, 0.3373, 0.5828], ["O", 0.5514, 0.7814, 0.6743], ["Sc", 0.915, 0.2078, 0.4471], ["O", 0.937, 0.9061, 0.4634], ["O", 0.2776, 0.4243, 0.2305], ["Sc", 0.7074, 0.1705, 0.5476], ["O", 0.0675, 0.1648, 0.7337], ["O", 0.8323, 0.8214, 0.3503], ["La", 0.5771, 0.4438, 0.7475], ["Sc", 0.0776, 0.9436, 0.6312], ["O", 0.7414, 0.0484, 0.8519], ["Sc", 0.6715, 0.8784, 0.3473], ["O", 0.3039, 0.7916, 0.4981], ["O", 0.3022, 0.682, 0.6002], ["La", 0.2167, 0.2574, 0.5157], ["O", 0.9405, 0.5375, 0.6695], ["O", 0.5471, 0.4231, 0.2777], ["O", 0.3243, 0.9987, 0.7778], ["O", 0.0251, 0.1276, 0.278], ["Sc", 0.5007, 0.5636, 0.4464], ["O", 0.0323, 0.4237, 0.4584], ["Sc", 0.3613, 0.0223, 0.3332], ["O", 0.9262, 0.6398, 0.4322], ["Sc", 0.4483, 0.1712, 0.4759], ["La", 0.9971, 0.2025, 0.6415], ["O", 0.668, 0.6573, 0.5013], ["Sc", 0.706, 0.3618, 0.2831], ["Sc", 0.4018, 0.8913, 0.5751], ["O", 0.7538, 0.1191, 0.7359], ["O", 0.218, 0.7179, 0.7209], ["O", 0.1049, 0.2378, 0.4216], ["O", 0.5519, 0.2275, 0.3399], ["Sc", 0.2674, 0.8007, 0.8124], ["O", 0.8251, 0.3422, 0.3455], ["Sc", 0.1814, 0.5708, 0.5282], ["Sc", 0.9094, 0.7982, 0.8236], ["O", 0.4783, 0.0095, 0.6565], ["O", 0.8139, 0.658, 0.753], ["O", 0.2635, 0.5846, 0.811], ["O", 0.4069, 0.8951, 0.8779], ["O", 0.0759, 0.0873, 0.5813], ["Sc", 0.4559, 0.2041, 0.6227], ["Sc", 0.7982, 0.7184, 0.4285], ["Sc", 0.412, 0.8278, 0.4216], ["O", 0.0736, 0.8746, 0.7114], ["La", 0.5844, 0.1001, 0.8118], ["O", 0.4901, 0.1105, 0.5504], ["Sc", 0.8726, 0.4594, 0.4754], ["O", 0.3179, 0.5162, 0.4861], ["Sc", 0.6963, 0.63, 0.3016], ["O", 0.2974, 0.5045, 0.6936], ["O", 0.7687, 0.7326, 0.8799], ["Sc", 0.7264, 0.7723, 0.7095], ["O", 0.6382, 0.5956, 0.6575], ["La", 0.8024, 0.8987, 0.5466], ["O", 0.0084, 0.5902, 0.5365], ["Sc", 0.8924, 0.0961, 0.7919], ["O", 0.0607, 0.7301, 0.8183], ["O", 0.0424, 0.2879, 0.8308], ["Sc", 0.6545, 0.146, 0.3792], ["O", 0.6291, 0.337, 0.6648], ["La", 0.3491, 0.6119, 0.2808], ["O", 0.7006, 0.3307, 0.7753], ["O", 0.1378, 0.4151, 0.5888], ["Sc", 0.2103, 0.1067, 0.7591], ["O", 0.1687, 0.8843, 0.3629], ["O", 0.5988, 0.7394, 0.2837], ["O", 0.5566, 0.6485, 0.7721], ["Sc", 0.6553, 0.9941, 0.662], ["O", 0.4526, 0.0362, 0.4217], ["Sc", 0.8002, 0.3202, 0.7042], ["O", 0.0623, 0.0197, 0.8318], ["Sc", 0.4167, 0.6911, 0.7381], ["O", 0.8257, 0.9469, 0.6522], ["O", 0.3304, 0.3088, 0.7781], ["O", 0.7356, 0.2232, 0.4565], ["O", 0.7305, 0.3715, 0.5373], ["La", 0.0647, 0.0253, 0.3759], ["La", 0.4392, 0.5625, 0.6094], ["La", 0.7896, 0.5466, 0.6008], ["O", 0.6429, 0.556, 0.3826], ["O", 0.8383, 0.57, 0.2821], ["Sc", 0.0007, 0.6763, 0.736], ["O", 0.881, 0.1411, 0.5248], ["O", 0.3756, 0.4846, 0.3672], ["O", 0.788, 0.2397, 0.2451], ["Sc", 0.1401, 0.5465, 0.6593], ["O", 0.8212, 0.0951, 0.3685], ["O", 0.9323, 0.7925, 0.581], ["O", 0.8071, 0.8902, 0.7818], ["Sc", 0.2952, 0.9279, 0.6944], ["Sc", 0.9332, 0.2572, 0.3065], ["La", 0.0415, 0.6344, 0.3399], ["O", 0.1008, 0.4317, 0.3252], ["O", 0.6127, 0.9494, 0.57], ["O", 0.0214, 0.3784, 0.7121], ["Sc", 0.1817, 0.3722, 0.7628], ["O", 0.2896, 0.1147, 0.6771], ["O", 0.2048, 0.7174, 0.2616], ["Sc", 0.1978, 0.4558, 0.4017], ["O", 0.3548, 0.0483, 0.2473], ["O", 0.2898, 0.1715, 0.3346], ["H", 0.774, 0.2022, 0.207], ["H", 0.962, 0.0519, 0.2533], ["H", 0.3643, 0.9862, 0.2211], ["H", 0.1735, 0.7337, 0.2255], ["H", 0.3767, 0.9069, 0.915], ["H", 0.0127, 0.3324, 0.8581], ["H", 0.2685, 0.5543, 0.849], ["H", 0.1031, 0.0605, 0.8681]]}, "structure_after_r2scan": {"lattice_angstrom": [[10.97, 0.0, 0.0], [-5.485, 9.5, 0.0], [0.0, 0.0, 23.444]], "sites_fractional": [["W", 0.2479, 0.7555, 0.06], ["S", 0.9153, 0.4219, 0.9927], ["S", 0.9159, 0.4235, 0.1266], ["W", 0.4162, 0.0915, 0.0603], ["S", 0.0821, 0.7553, 0.992], ["S", 0.0805, 0.7557, 0.1263], ["W", 0.2481, 0.2564, 0.0586], ["S", 0.9143, 0.9217, 0.9915], ["S", 0.9146, 0.9215, 0.1261], ["W", 0.4145, 0.5888, 0.0598], ["S", 0.0815, 0.2562, 0.9919], ["S", 0.0816, 0.2549, 0.1264], ["W", 0.5825, 0.9225, 0.0602], ["S", 0.2478, 0.5887, 0.9929], ["S", 0.2488, 0.5895, 0.127], ["W", 0.5837, 0.4234, 0.0586], ["S", 0.249, 0.0892, 0.9922], ["S", 0.2461, 0.0881, 0.125], ["W", 0.7485, 0.7548, 0.0589], ["S", 0.4158, 0.4236, 0.9919], ["S", 0.4172, 0.4224, 0.1254], ["W", 0.9159, 0.0888, 0.0589], ["S", 0.5813, 0.7557, 0.993], ["S", 0.5821, 0.7548, 0.1267], ["W", 0.7489, 0.2559, 0.0597], ["S", 0.4168, 0.9263, 0.9955], ["S", 0.4155, 0.9227, 0.1271], ["W", 0.9147, 0.589, 0.0592], ["S", 0.5826, 0.2555, 0.9923], ["S", 0.5832, 0.2582, 0.127], ["W", 0.0804, 0.9215, 0.0587], ["S", 0.7496, 0.5897, 0.9916], ["S", 0.7485, 0.5891, 0.1264], ["W", 0.0824, 0.4225, 0.06], ["S", 0.7484, 0.0891, 0.9926], ["S", 0.7497, 0.0883, 0.1259], ["La", 0.082, 0.8173, 0.5049], ["La", 0.2824, 0.2458, 0.2415], ["O", 0.5043, 0.9286, 0.3403], ["Sc", 0.4455, 0.3407, 0.3632], ["O", 0.2274, 0.058, 0.48], ["O", 0.2418, 0.6503, 0.3824], ["O", 0.2022, 0.8794, 0.6042], ["O", 0.4303, 0.3331, 0.4503], ["O", 0.7616, 0.1845, 0.6278], ["O", 0.5503, 0.765, 0.4189], ["O", 0.452, 0.8432, 0.7793], ["La", 0.5902, 0.7793, 0.852], ["O", 0.3838, 0.313, 0.5826], ["O", 0.5291, 0.7605, 0.6728], ["Sc", 0.8968, 0.1895, 0.4473], ["O", 0.9186, 0.8907, 0.4625], ["O", 0.2706, 0.4311, 0.2248], ["Sc", 0.6872, 0.1496, 0.547], ["O", 0.0444, 0.1404, 0.7335], ["O", 0.812, 0.8053, 0.35], ["La", 0.5509, 0.421, 0.745], ["Sc", 0.0549, 0.9219, 0.6329], ["O", 0.7112, 0.0249, 0.8509], ["Sc", 0.6539, 0.8661, 0.3473], ["O", 0.2824, 0.772, 0.4985], ["O", 0.2774, 0.6609, 0.6008], ["La", 0.1945, 0.2364, 0.5157], ["O", 0.917, 0.5163, 0.6693], ["O", 0.5267, 0.4086, 0.2774], ["O", 0.299, 0.9713, 0.7822], ["O", 0.0105, 0.1237, 0.2753], ["Sc", 0.4817, 0.5498, 0.4464], ["O", 0.0122, 0.4058, 0.4572], ["Sc", 0.3447, 0.0097, 0.3321], ["O", 0.9082, 0.6231, 0.4316], ["Sc", 0.434, 0.1587, 0.478], ["La", 0.9757, 0.1819, 0.6413], ["O", 0.6497, 0.6419, 0.5008], ["Sc", 0.687, 0.3488, 0.2851], ["Sc", 0.3795, 0.8699, 0.5758], ["O", 0.7314, 0.0983, 0.7349], ["O", 0.1921, 0.6941, 0.7213], ["O", 0.0865, 0.2224, 0.42], ["O", 0.5352, 0.216, 0.3421], ["Sc", 0.2389, 0.7679, 0.8127], ["O", 0.808, 0.3305, 0.3469], ["Sc", 0.1585, 0.5504, 0.5277], ["Sc", 0.8855, 0.7778, 0.8247], ["O", 0.4563, 0.9878, 0.6579], ["O", 0.7883, 0.6361, 0.7539], ["O", 0.2381, 0.5565, 0.8073], ["O", 0.3645, 0.7984, 0.8823], ["O", 0.0563, 0.0653, 0.5819], ["Sc", 0.4326, 0.1788, 0.623], ["Sc", 0.7805, 0.7024, 0.4282], ["Sc", 0.3916, 0.814, 0.4222], ["O", 0.0526, 0.855, 0.7135], ["La", 0.5592, 0.0794, 0.8065], ["O", 0.4696, 0.0877, 0.5511], ["Sc", 0.8511, 0.44, 0.4741], ["O", 0.2977, 0.4989, 0.4857], ["Sc", 0.6768, 0.6169, 0.3019], ["O", 0.2734, 0.4804, 0.6924], ["O", 0.7518, 0.7245, 0.8845], ["Sc", 0.7021, 0.7498, 0.7084], ["O", 0.6155, 0.575, 0.6558], ["La", 0.7832, 0.879, 0.5472], ["O", 0.9834, 0.5666, 0.5363], ["Sc", 0.8662, 0.0731, 0.7911], ["O", 0.0337, 0.7048, 0.8187], ["O", 0.0206, 0.2616, 0.8317], ["Sc", 0.6354, 0.1304, 0.3799], ["O", 0.6079, 0.3151, 0.6637], ["La", 0.3326, 0.6085, 0.2847], ["O", 0.677, 0.3095, 0.774], ["O", 0.1184, 0.3947, 0.5876], ["Sc", 0.1868, 0.0832, 0.761], ["O", 0.1526, 0.8718, 0.3621], ["O", 0.5818, 0.7287, 0.2828], ["O", 0.5303, 0.6257, 0.7704], ["Sc", 0.6336, 0.9727, 0.6609], ["O", 0.4355, 0.0232, 0.4221], ["Sc", 0.7786, 0.3009, 0.7026], ["O", 0.0377, 0.9973, 0.8324], ["Sc", 0.3908, 0.6689, 0.7351], ["O", 0.8042, 0.9257, 0.6523], ["O", 0.308, 0.2865, 0.7788], ["O", 0.7186, 0.203, 0.4566], ["O", 0.6999, 0.3486, 0.5333], ["La", 0.0458, 0.0101, 0.3746], ["La", 0.4139, 0.5382, 0.6079], ["La", 0.7644, 0.5224, 0.599], ["O", 0.6232, 0.5402, 0.3825], ["O", 0.8189, 0.5571, 0.282], ["Sc", 0.974, 0.6542, 0.7362], ["O", 0.8632, 0.123, 0.5253], ["O", 0.3565, 0.4687, 0.3657], ["O", 0.7715, 0.2341, 0.2448], ["Sc", 0.1154, 0.5251, 0.6589], ["O", 0.803, 0.081, 0.3674], ["O", 0.9116, 0.7714, 0.582], ["O", 0.782, 0.8672, 0.7815], ["Sc", 0.2735, 0.9058, 0.6963], ["Sc", 0.9155, 0.2458, 0.3067], ["La", 0.0229, 0.6213, 0.3404], ["O", 0.084, 0.4205, 0.3238], ["O", 0.5919, 0.9299, 0.5699], ["O", 0.9985, 0.3563, 0.7119], ["Sc", 0.1593, 0.349, 0.7624], ["O", 0.272, 0.0938, 0.6806], ["O", 0.1977, 0.7222, 0.2629], ["Sc", 0.1786, 0.4388, 0.4016], ["O", 0.3584, 0.0571, 0.2452], ["O", 0.2727, 0.1579, 0.3336], ["H", 0.7519, 0.1856, 0.2087], ["H", 0.9456, 0.0426, 0.2532], ["H", 0.3829, 0.002, 0.2209], ["H", 0.1698, 0.7494, 0.2285], ["H", 0.3415, 0.8161, 0.9196], ["H", 0.9917, 0.3195, 0.8517], ["H", 0.2622, 0.5449, 0.8456], ["H", 0.0709, 0.0498, 0.8673]]}, "definitions": "The barrier for holes is the channel's valence edge less the insulator's, and that for electrons is the insulator's conduction edge less the channel's. By our own rule, the glass's valence edge passes over one filled level for every 20 anions, which in oxides usually puts it 0.2 to 0.7 eV under the highest, and with nitrogen can put it further. Its conduction edge passes over up to as many empty levels that are spread over fewer than ten atoms.", "run_times": ["r²SCAN and HSE06 on the channel in our DFT code, 2 runs (3 to 12 atoms): 22 to 28 s each on 16 vCPUs (AMD EPYC, Intel Xeon).", "melt, quench and vibrations of the glass with PET-MAD, 6 runs (100 atoms): 1,862 to 2,457 s each on 4 vCPUs (AMD EPYC).", "r²SCAN relaxation of the glass in our DFT code, 6 runs (100 atoms): 125 to 607 s each on 16 vCPUs (AMD EPYC, Intel Xeon).", "levels of the glass in our DFT code, once with HSE06 and twice with dielectric-dependent PBE0, 6 runs (100 atoms): 281 to 528 s each on 16 vCPUs (AMD EPYC).", "melt and quench of the film with PET-MAD, 16 runs (122 atoms): 1,379 to 2,052 s each on 4 vCPUs (AMD EPYC, Intel Xeon).", "relaxation of the sheet on the film with PET-MAD and D3, 16 runs (158 atoms): 393 to 631 s each on 4 vCPUs (AMD EPYC).", "r²SCAN+rVV10 relaxation of the stack in our DFT code, 16 runs (158 atoms): 63 to 123 s each on 16 vCPUs (AMD EPYC, Intel Xeon)."]}